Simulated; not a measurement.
{"formula": "SrZr6O2F22", "space_group": "P6_3mc", "property": "point defect", "of": {"defect": "Nb on Zr's site", "site": ["Zr", "6c", 0.1731, 0.8269, 0.3751]}, "method": {"name": "HSE06 supercell at one k-point, with the atoms held where r²SCAN left them after a search in PBEsol, and corrected for its size, with a higher spin's energy counted from its closed shell's by a second code", "program": "VASP 6.6.1, with our DFT code for the band gap and the permittivities, our DFT code for the energy of a higher spin against its closed shell, and pydefect 0.10.1 for the correction", "known_error": "Twenty donors' levels were 0.13 eV from measured ones on average, but the eight deeper than 0.1 eV were 0.3 off and the worst 1.2. None of those checks against measurement had a state whose energy was counted from its closed shell's by a second code, as one is here."}, "notes": ["Charges from +1 to −1 were calculated, in a supercell of 186 atoms whose images lie 13.0 Å apart. There, at one mean-value k-point, away from Γ, VASP relaxed eleven defect structures with PBEsol, and then, with r²SCAN, the best at each charge that the defect held. A relaxation stops, often at its first step in the second functional, once it is predicted to gain under 4 meV more in the first or 8 meV in the second, and that gain is counted. One that runs out of steps may have up to 50 meV left. The size correction (after Kumagai and Oba) uses a static permittivity of 11 to 32 by axis. Of two sites it is on the one that is lowest at a charge of +1, by 0.17 eV in PBEsol. Its other charges were started only there, and on another site its levels may differ.", "Where Nb has a partly filled d or f shell, its levels are less sure, since its structures and spins come from semilocal functionals, and a hybrid too can misplace such a shell.", "The remaining notes are on the crystal's structure and ground state.", "The gap of a halide in r²SCAN is typically 25 to 35% too narrow, by our tests."], "caution": "Some of these results are doubtful; see the notes after them.", "values": {"host_band_gap_eV": 6.78, "stable_charges": [1, 0, -1], "transition_levels": [{"charges": "+1/0", "above_valence_band_eV": 4.15, "below_conduction_band_eV": 2.63}, {"charges": "0/-1", "above_valence_band_eV": 5.81, "below_conduction_band_eV": 0.97}]}, "structure": {"cell": {"a": 7.51, "c": 15.03}, "sites": [["Sr", "2b", "1/3", "2/3", 0.0069], ["Zr", "6c", 0.1731, 0.8269, 0.3751], ["Zr", "6c", 0.1791, 0.8209, 0.652], ["O", "2b", "1/3", "2/3", 0.3535], ["O", "2b", "1/3", "2/3", 0.6772], ["F", "2a", 0, 0, 0.3074], ["F", "6c", 0.1135, 0.8865, 0.118], ["F", "6c", 0.1244, 0.8756, 0.9275], ["F", "6c", 0.1971, 0.8029, 0.5148], ["F", "6c", 0.4918, 0.5082, 0.1143], ["F", "6c", 0.493, 0.507, 0.9114], ["F", "12d", 0.0019, 0.331, 0.7635]], "relaxed_in": "r²SCAN", "starting_structure": "a guess, made by putting other elements into another crystal's structure, and relaxing or resizing it with learned potentials"}, "ground_state": {"method": "r²SCAN", "program": "our DFT code", "energy_above_hull_meV_per_atom": 0, "magnetic_order": "none"}, "notes_on_the_results": {"notes": ["The perfect crystal gains by a distortion that a defect or a carrier set off in another calculation, so it is probably unstable at 0 K, and these numbers are for the undistorted form.", "VASP then ran HSE06 on three of the defect's structures and on the perfect cell, with the atoms held. Those are the states that were stable in r²SCAN or might become so, with any other spin that lay lowest in PBEsol but that neither of the two could hold, and the hybrid hasn't tested any other charge. The valence-band top is the perfect cell's highest level, moved by r²SCAN's step from its k-point to the true top, and the gap of 6.8 eV is HSE06's by our DFT code.", "As the Fermi level rises through the gap, the defect's charge goes from +1 to 0, then −1. (+1/0) lies 4.15 eV above the valence-band top and 2.63 eV below the conduction-band bottom. (0/−1) lies 5.81 eV above the valence-band top and 0.97 eV below the conduction-band bottom.", "At a charge of +1, it has 1 O at 1.89 Å and 7 F at 2.02 to 2.16 Å, where Zr had 8 F at 2.09 to 2.47 Å and 1 O at 2.11 Å (of which 1 F is now 2.81 Å away). At a charge of 0, with one unpaired electron and 93% of the atoms' spin on one Nb, it has 1 O at 2.06 Å and 7 F at 2.08 to 2.14 Å, where Zr had 8 F at 2.09 to 2.47 Å and 1 O at 2.11 Å (of which 1 F is now 2.94 Å away). At a charge of −1, with two unpaired electrons and 81% of the atoms' spin on one Nb, it has 1 O at 2.09 Å and 7 F at 2.10 to 2.31 Å, where Zr had 8 F at 2.09 to 2.47 Å and 1 O at 2.11 Å (of which 1 F is now 3.05 Å away).", "Where a closed shell's last filled and first empty orbitals lay close in energy and were at least partly localised, our DFT code relaxed it in r²SCAN both without spin and as a triplet. For the charge of −1, where they lay 0.20 eV apart, the triplet was then relaxed in VASP too, and there it lies 0.50 eV lower than the closed shell, and so takes its place. Our DFT code then ran HSE06 on both spins, each held at its own structure in r²SCAN. The higher spin's energy is VASP's for the closed shell plus our DFT code's difference, and its atoms' spins are our DFT code's, by Hirshfeld's partition. In HSE06 the triplet at −1 is 0.64 eV lower than the closed shell, and takes its place. No state with opposed spins and no net moment was sought.", "Each charge's spin was chosen at a k-point that splits degenerate levels, and in PBEsol unless another came close there or a triplet was run as above, so a higher one may be the true one. Only the nearest neighbours are listed, so longer bonds may be left out.", "In the study in r²SCAN, the last electron at a charge of −1 is bound hardly more deeply, if at all, than one that traps itself in the perfect crystal, which gains 1.08 eV with its self-interaction avoided. So it may belong or pass to the host, and that charge may not be stable. HSE06 often makes so wide a gap too narrow, by a few tenths of an eV or, in the widest, by over 2 eV, so levels may lie further from one edge or both than is given, and one just inside the true gap may be missed."]}, "run_times": {"this_property": ["Our DFT code, r²SCAN single point (62 atoms, 18 k-points): 38 s on 4 vCPUs (AMD EPYC).", "Our DFT code, HSE06 single point with band energies (62 atoms, 18 k-points, bands at 1 k-point): 3.6 min on 32 vCPUs (AMD EPYC).", "Our DFT code, r²SCAN single point with band energies (62 atoms, 32 k-points, bands at 4 k-points): 21 s on 16 vCPUs (AMD EPYC).", "Our DFT code, r²SCAN DFPT Γ-point phonons, permittivity and Born charges with their ground state (62 atoms, 18 k-points, further k-points of its own for the field's response): 4.3 min on 16 vCPUs (AMD EPYC).", "pydefect, finite-size charge corrections, 16 runs: 2 to 5 s each on 4 vCPUs, summing to 51 s.", "Our DFT code, r²SCAN relaxation of a supercell's atoms, to compare its spins (186 atoms, 1 k-point, 3 steps): 18 min on 4 vCPUs (Intel Xeon).", "Our DFT code, r²SCAN relaxation of a supercell's atoms, to compare its spins (186 atoms, 1 k-point, spin-polarised, 5 steps): 18 min on 16 vCPUs (Intel Xeon).", "Our DFT code, HSE06 single point of a supercell, to compare its spins, 2 runs (186 atoms, 1 k-point): 8.2 min and 8.3 min (spin-polarised) on 16 vCPUs (Intel Xeon).", "Its runs, timed or not, include those on the perfect crystal, and the semilocal search for the defect's structures."]}}